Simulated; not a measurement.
{"formula": "SrPtP2O7", "space_group": "Imma", "property": "refractive index and optical absorption", "method": {"name": "r²SCAN by independent particles, moved to HSE06's gap, without excitons, local fields, phonons or spin–orbit coupling", "program": "dft", "known_error": "In our tests on 54 crystals with direct gaps over 1.2 eV, it missed the refractive index measured below the gap by 3% on average, while Abbe numbers were about a quarter too high, and absorption near the edge was often only half the measured."}, "notes": ["The onsets share the error of HSE06's gap. We have no test on such crystals, and in our tests on nine compounds of Pd, Pt or Ir without moments, none an oxide, fluoride or chloride, HSE06 missed the measured gap by 0.3 eV on average, either way.", "Coordinates of k are in the reciprocal axes of the conventional cell."], "caution": "Some of these results are doubtful; see the notes after them.", "structure": {"cell": {"a": 6.052, "b": 13.404, "c": 7.44}, "sites": [["Sr", "4a", 0, 0, 0], ["Pt", "4c", 0.25, 0.25, 0.25], ["P", "8h", 0, 0.1429, 0.5522], ["O", "4e", 0, 0.25, 0.6505], ["O", "8h", 0, 0.0629, 0.6898], ["O", "16j", 0.2128, 0.1402, 0.4369]], "relaxed_in": "r²SCAN", "starting_structure": "a guess, made by putting other elements into another crystal's structure, and relaxing or resizing it with learned potentials"}, "values": {"refractive_index_at_long_wavelengths": 1.81, "electronic_permittivity": 3.27, "refractive_index_at_589_nm": 1.85, "refractive_index_at_589_nm_by_polarisation": {"along a": 1.95, "along b": 1.78, "along c": 1.8}, "birefringence_at_long_wavelengths": 0.124, "birefringence_at_589_nm": 0.167, "abbe_number": null, "onset_of_direct_absorption_at_1_per_μm_eV": 4.4, "onset_above_band_gap_eV": 2.13, "onset_of_direct_absorption_at_10_per_μm_eV": 4.45, "direct_absorption_at_589_nm_per_μm": 0, "efficiency_of_an_ideal_solar_cell_0.5_μm_thick_by_direct_absorption_percent": 0.4}, "ground_state": {"method": "r²SCAN", "program": "dft", "energy_above_hull_meV_per_atom": 3, "magnetic_order": "none"}, "notes_on_the_results": {"notes": ["Every transition is moved up by 1.28 eV, which makes the least direct gap 2.27 eV, as in HSE06. That is also its band gap, to within 0.02 eV.", "The transition across r²SCAN's least direct gap, at the zone-boundary point k = (0, 0.5, 0.5), is forbidden or nearly so: its Kane energy 2|p|²/m is under 0.01 eV. The first transition at that point whose mean Kane energy is 1 eV or more lies 2.26 eV higher.", "Direct absorption that is under 1 per μm, but can still matter in a thick piece, begins at the least direct gap of 2.27 eV.", "Some polarisation reaches 1 per μm at 4.39 eV, and at 6.08 eV all of them do, a spread of 1.69 eV. By axis, it is first reached at 4.39 eV along a, 4.96 eV along b and 6.08 eV along c.", "Up to 9 eV, the mean ε₂, smoothed by 0.1 eV, has peaks of 3.7 at 4.6 eV, 3.8 at 6.5 eV, 1.6 at 7.5 eV and 1.5 at 8.3 eV.", "The mean index rises by 0.0302 from 656 to 486 nm, for an Abbe number of 28.1, which doesn't count, since the crystal absorbs at or near those wavelengths.", "Sunlight (AM1.5G) offers 9.5 mA/cm² above the band gap of 2.26 eV, of which a film 500 nm thick on a mirror, with no reflection at its front, absorbs 0.2. With only the radiative loss of a perfect absorber with that gap, a film's efficiency would be 0.4%. That is as uncertain as the absorption near the edge.", "The shift exceeds the gap that it corrects, so the strength of the absorption near the edge is uncertain. If p, d or f levels of Pt form a band edge, spin–orbit coupling mixes them, which can brighten a weak or forbidden transition, though not one that parity forbids, and can shrink the spread between polarisations.", "The remaining notes are on the crystal's structure and ground state.", "The crystal's relaxation began in space group Pnma with 44 atoms in the primitive cell, and ended within 0.03 Å of the higher symmetry of space group Imma.", "In our tests on compounds of Rh, Ir, Pd, Pt or Au with oxygen or a halogen, so narrow a gap in r²SCAN was typically 45 to 65% narrower than HSE06's, which may itself be too wide."]}, "run_times": {"this_property": ["HSE06 single point with band energies (22 atoms, 48 k-points, bands at 2 k-points): 31 s on 16 vCPUs (AMD EPYC).", "r²SCAN single point with independent-particle optics (22 atoms, 120 k-points, 60-point k-mesh for the optics, 166 bands, k·p interpolation between the k-points): 2.5 min on 4 vCPUs (AMD EPYC).", "r²SCAN single point with independent-particle optics (22 atoms, 120 k-points, 1 k-point for the optics, 49 empty bands): 34 s on 4 vCPUs (AMD EPYC).", "Together these used 20 vCPU-minutes."]}}